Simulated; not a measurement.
{"formula": "Nd(OH)3", "space_group": "P6_3/m", "property": "effective masses", "method": {"name": "r²SCAN without spin–orbit coupling or phonons, as the bare bands' conductivity masses, averaged over each edge's carriers at 300 K", "program": "Our DFT code and BoltzTraP2 26.3.1", "known_error": "We have no test with 4f electrons in the core, and in our tests against HSE06 with spin–orbit coupling, r²SCAN's mean masses were 8% off for the electrons of 12 semiconductors and 13% off for the holes of nine, which were mostly too light."}, "notes": ["A carrier's mass is the harmonic mean over directions.", "The distance to the next band is the least at one k-point, among the states within 0.1 eV of the edge.", "Real 4f levels, which are left out, can lie within the gap, and then take the place of a band edge.", "The remaining notes are on the crystal's structure and ground state.", "Nd is calculated as trivalent, with its 4f electrons held in the core, so their moment and levels are left out. Its PAW file is pslibrary's, regenerated with an added f projector that was set by agreement with VASP.", "The gap in r²SCAN is usually too narrow, but the 4f levels that are left out, above all Pr's and Tb's, can really lie inside a wide gap, and make the real one narrower still."], "caution": "The crystal's structure or ground state is in some doubt; see the notes after the results.", "structure": {"cell": {"a": 6.446, "c": 3.727}, "sites": [["Nd", "2c", "1/3", "2/3", 0.25], ["O", "6h", 0.3926, 0.082, 0.25], ["H", "6h", 0.2752, 0.1326, 0.25]], "relaxed_in": "r²SCAN", "starting_structure": "a calculated one from the Materials Project"}, "values": {"electron_mass_mₑ": 0.61, "electron_masses_by_direction_mₑ": {"in the ab plane": 0.63, "along c": 0.56}, "electron_density_of_states_mass_mₑ": 0.59, "effective_density_of_conduction_states_at_300_K_per_cm3": 1.1e+19, "conduction_bottom_at": "Γ", "distance_to_the_next_conduction_band_eV": 1.57, "hole_mass_mₑ": 1.4, "hole_masses_by_direction_mₑ": {"in the ab plane": 2.4, "along c": 0.72}, "hole_density_of_states_mass_mₑ": 1.5, "effective_density_of_valence_states_at_300_K_per_cm3": 4.6e+19, "valence_top_at": "Γ", "distance_to_the_next_valence_band_eV": 0.59}, "ground_state": {"method": "r²SCAN", "program": "our DFT code", "energy_above_hull_meV_per_atom": 0, "magnetic_order_without_4f_moments": "none"}, "notes_on_the_results": {"notes": ["The remaining notes are on the crystal's structure and ground state.", "Learned potentials relaxed some other structures of this formula and put them higher, and DFT didn't calculate them, so one may still be lower."]}, "run_times": {"this_property": ["Our DFT code, r²SCAN single point with band energies, 2 runs (14 atoms, 96 k-points): 13 s (bands at 54 k-points) and 13 s (bands at 56 k-points) on 4 vCPUs (Intel Xeon).", "Our DFT code, r²SCAN single point with band energies, 3 runs (14 atoms, 96 k-points): from 4 s to 6 s (both of those: bands at 320 k-points) on 16 vCPUs (AMD EPYC), summing to 15 s.", "BoltzTraP2, band interpolation and Boltzmann transport (14 atoms, 2 bands, 210 irreducible k-points): 5 s on 4 vCPUs (AMD EPYC).", "Together these used 6.1 vCPU-minutes."]}}